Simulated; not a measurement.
{"formula": "Y2CuAl", "space_group": "Amm2", "property": "relaxed structure and formation energy", "method": {"name": "r²SCAN", "program": "dft", "known_error": "On alloys and other crystals with few anions or none in our tests, it missed measured formation enthalpies by 0.05 eV per atom and volumes by 1.5% on average. Its competing phases and elements may have used any of our builds. Put on one zero, their energies agreed within 0.13 meV per atom in nine of ten, but about one magnetic run in fifty ended in another state."}, "notes": ["A learned potential took the relaxation's first steps, and DFT finished it. No distortion of lower symmetry was looked for, except any that an order of spins or orbitals brings, so the crystal may be unstable against one.", "The hull is built from a list of measured and predicted phases of these elements, in the same method. Most of those were relaxed by a learned potential and then loosely by DFT, which in a few left the potential's cell as it was.", "In our tests the cohesive energies of 22 transition metals missed by 0.4 eV per atom on average, and a compound carries its elements' errors in proportion.", "The states at the Fermi level are averaged over about 0.1 eV.", "A label such as Y1 counts that element's sites, in the structure's order.", "The formation energy is relative to hcp Y (ferromagnetic in r²SCAN, unlike the real metal; the moments lower that metal by about 40 meV per Y atom), fcc Cu and fcc Al."], "caution": "Some of these results are doubtful; see the notes after them.", "values": {"formation_energy_eV_per_atom": -0.311, "energy_above_hull_meV_per_atom": 58, "cohesive_energy_eV_per_atom": 4.24, "band_gap_eV": 0.0, "states_at_fermi_level_per_eV_per_atom": 0.87, "unenhanced_sommerfeld_coefficient_mJ_per_K2_per_mol_of_atoms": 2.05, "density_g_per_cm3": 4.77, "volume_Å3_per_atom": 23.36, "magnetic_order": "ferromagnetic", "kind_of_order_is_decided_in_this_method": false, "net_moment_μB_per_formula_unit": 0.61, "dimensions_of_bonding": 3, "is_polar": true, "nearest_neighbours_Å": {"Cu–Al": 2.63, "Y–Al": 3.04, "Y–Cu": 3.04}, "neighbours": {"Y1": "4 Al at 3.04 Å, 3 Cu (2 at 3.04 and 1 at 3.26 Å) and 6 Y (4 at 3.69 and 2 at 3.77 Å)", "Y2": "4 Cu at 3.05 Å, 3 Al (2 at 3.07 and 1 at 3.23 Å) and 6 Y (4 at 3.69 and 2 at 3.77 Å)", "Cu": "2 Al at 2.63 Å (113° apart) and 7 Y (2 at 3.04, 4 at 3.05 and 1 at 3.26 Å)", "Al": "2 Cu at 2.63 Å (113° apart) and 7 Y (4 at 3.04, 2 at 3.07 and 1 at 3.23 Å)"}, "shortest_distances_of_other_pairs_Å": {"Cu–Cu": 3.77, "Al–Al": 3.77}, "lowest_mixture_of_other_formulas": [{"formula": "Y3Al2", "space_group": "I4/mcm", "share_of_atoms": 0.417, "formation_energy_eV_per_atom": -0.4, "structure_is_by_analogy": true}, {"formula": "YCu", "space_group": "Pnma", "share_of_atoms": 0.333, "formation_energy_eV_per_atom": -0.242, "structure_is_from": "the Materials Project"}, {"formula": "YCuAl", "space_group": "P-62m", "share_of_atoms": 0.25, "formation_energy_eV_per_atom": -0.483, "structure_is_from": "the Materials Project"}], "energy_above_that_mixture_meV_per_atom": 58}, "structure": {"cell": {"a": 4.385, "b": 3.771, "c": 11.3}, "sites": [["Y", "2a", 0, 0, 0], ["Y", "2b", 0.5, 0, 0.2977], ["Cu", "2a", 0, 0, 0.7114], ["Al", "2b", 0.5, 0, 0.5834]], "relaxed_in": "r²SCAN", "before_relaxation": {"source": "a calculated one from the Alexandria database", "space_group": "Amm2", "cell": {"a": 4.444, "b": 3.71, "c": 11.31}, "sites": [["Y", "2a", 0, 0, 0], ["Y", "2b", 0.5, 0, 0.3002], ["Cu", "2a", 0, 0, 0.7154], ["Al", "2b", 0.5, 0, 0.5833]]}}, "notes_on_the_results": {"notes": ["Another structure of this formula, one from Alexandria in space group P4/mmm, lies 22 meV per atom below the crystal. That structure has a formation energy of −0.332 eV per atom and 22.3 Å³ per atom, and is listed with 4 atoms in its primitive cell. On its own mesh of k-points, that structure's gap is zero in r²SCAN.", "The magnetic order is undecided, since a rougher run with opposed spins, which are slight within the atomic spheres, ended near or below parallel spins and wasn't followed up. DFT often gives a metal weak moments that the real one lacks, so this one's may not be real."]}, "run_times": {"relaxation_and_ground_state": ["The learned potential PET-MAD, first guess at the structure, which DFT may not use (4 atoms): 12 s on 4 vCPUs (AMD EPYC).", "r²SCAN single point, 9 runs: from 10 s (4 atoms, 320 k-points, light settings) to 2.6 min (8 atoms, 192 k-points, spin-polarised, light settings) on 4 vCPUs (Intel Xeon), summing to 7.7 min.", "r²SCAN relaxation, 3 runs (4 atoms): from 28 s (420 k-points, spin-polarised, 5 steps) to 78 s (2,160 k-points, spin-polarised, 6 steps) on 16 vCPUs (Intel Xeon), summing to 2.2 min.", "r²SCAN relaxation (4 atoms, 420 k-points, 4 steps): 33 s on 4 vCPUs (Intel Xeon).", "r²SCAN single point with band energies (4 atoms, 2,160 k-points, bands at 369 k-points, spin-polarised): 21 s on 16 vCPUs (AMD EPYC).", "Together these used 75 vCPU-minutes."]}}